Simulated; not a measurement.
{"formula": "NbMn2", "space_group": "P6_3/mmc", "property": "relaxed structure and ground state", "method": {"name": "r²SCAN+D4", "program": "dft", "in_general": "The crystal is relaxed with density functional theory in a plane-wave PAW code, using r²SCAN+D4, with spin. That is r²SCAN, a meta-GGA functional, with the D4 correction for dispersion forces. DFT starts from a learned potential's guess (PET-MAD or PET-OMat) where that lies near the starting structure, and from the starting structure too where the guess goes far. A few collinear magnetic orders are tried wherever a moment survives, and the relaxation keeps the starting symmetry unless such an order lowers it. All this is at 0 K, for perfectly ordered crystals, without zero-point energy, spin–orbit coupling or a Hubbard U. D4 adds an attraction between pairs of atoms, whose strength goes by their elements, their numbers of neighbours and their estimated charges, and a term for triples. For many elements the pairs' strength can change abruptly with the number of neighbours, which put steps of up to 40 meV per atom in the energies of their measured crystals as we scaled the cells. Such steps turned up with Be, Na, Mg, K, Ca, Cr, Mn, Fe, Co, Ni, Rb, Sr, Tc, Ru, Pd, In, Sn, Cs, Ba, Eu, Re, Os, Tl and Pb, though seldom with some of them. Smaller ones, of up to about 7 meV per atom, also turned up with some of the other elements, most often Mo and W.", "caveats": ["In our tests, without D4, r²SCAN made most magnetic metals' net moments too large, a few by over half. A weak moment can be several times too large, and even a large one may not be real."]}, "notes": ["In our tests, without D4, r²SCAN made most magnetic metals' net moments too large, a few by over half. A weak moment can be several times too large, and even a large one may not be real.", "The dispersion term of r²SCAN+D4 can change abruptly with an atom's number of neighbours. As we scaled measured crystals' cells, this put steps of up to 36 meV per atom in the energies of some with Mn. We didn't check this crystal or its elements' references for such a step. One could make its cell and energy wrong."], "caution": "Some of these results are doubtful; see the notes after them.", "values": {"volume_Å3_per_atom": 14.55, "density_g_per_cm3": 7.72, "formation_energy_eV_per_atom": -0.061, "band_gap_eV": 0.0, "magnetic_order": "antiferromagnetic", "net_spin_moment_μB_per_formula_unit": 0.0, "largest_atomic_spin_moment_μB": 2.94}, "structure": {"cell": {"a": 5.012, "c": 8.024}, "sites": [["Nb", "4f", "1/3", "2/3", 0.0689], ["Mn", "2a", 0, 0, 0], ["Mn", "6h", 0.8282, 0.6564, 0.25]], "relaxed_in": "r²SCAN+D4", "starting_structure": "a calculated one from the Materials Project", "before_relaxation": {"space_group": "P6_3/mmc", "cell": {"a": 5.088, "c": 7.937}, "sites": [["Nb", "4f", "1/3", "2/3", 0.0601], ["Mn", "2a", 0, 0, 0], ["Mn", "6h", 0.8302, 0.6604, 0.25]]}}, "notes_on_the_results": {"notes": ["Relaxed NbMn₂: space group P6_3/mmc, 12 atoms in the primitive cell, 14.55 Å³ per atom, 7.72 g/cm³", "Neighbours: Nb has 12 Mn (6 at 2.90, 3 at 2.92 and 3 at 2.95 Å) and 4 Nb (1 at 2.91 and 3 at 3.10 Å). Mn1 has 6 Mn at 2.50 Å and 6 Nb at 2.95 Å [icosahedron]. Mn2 has 6 Mn (2 at 2.43, 2 at 2.50 and 2 at 2.58 Å) and 6 Nb (4 at 2.90 and 2 at 2.92 Å) [icosahedron].", "Formation energy: −0.061 eV per atom, from bcc Nb (space group Im-3m) and antiferromagnetic δ-Mn (space group Im-3m, not its usual form).", "Magnetism: antiferromagnetic, with no net moment. Spins are opposed in 2/3 of the Mn2–Mn2 pairs at 2.43 Å and in all of the Mn1–Mn2 pairs at 2.50 Å. The moments within atomic spheres, whose radii are about 0.4 of each atom's shortest bond and so grow with it, are Mn1 ±2.85, Mn2 ±2.93 μB.", "This is the lowest state found from 31 collinear starts. On the structure relaxed from parallel spins, rougher runs with fewer k-points give the states these energies in meV per Mn, by the share of pairs that are opposed: this order (2/3 of Mn2–Mn2 at 2.44 Å, all of Mn1–Mn2 at 2.45 Å and none of Mn2–Mn2 at 4.20 Å), −43; none of Mn2–Mn2 at 2.44 Å, all of Mn1–Mn2 at 2.45 Å and none of Mn2–Mn2 at 4.20 Å, 0; 1/3 of Mn2–Mn2 at 2.44 Å, 5/6 of Mn1–Mn2 at 2.45 Å and 1/3 of Mn2–Mn2 at 4.20 Å, +0.8. With each relaxed and with the full k-points, this state lies 87 meV per Mn below the state that parallel spins led to. Some spins of a parallel start turned over by themselves, so there is no relaxed parallel state to compare with. The list leaves out further states, from +2.8 up.", "By our own fit to the orders' energies, the couplings compete. So a non-collinear order, which this search leaves out, may be lower.", "This order strains the crystal by up to 1.3% and shifts atoms by up to 0.08 Å, which is averaged out in the structure above.", "Band gap (r²SCAN+D4): none, so it is a metal. The density of states at the Fermi level, averaged over about 0.1 eV, is 0.77 per eV per atom."], "on_the_method": {"caveats": ["By our own fit to the orders' energies, the couplings compete. So a non-collinear order, which this search leaves out, may be lower."]}}, "run_times": {"this_calculation": ["r²SCAN+D4 single point, 4 runs (12 atoms, spin-polarised): from 23 s (75 k-points) to 45 s (240 k-points, light settings) on 4 vCPUs, summing to 2.0 min.", "r²SCAN+D4 single point (12 atoms, 245 k-points, spin-polarised, light settings): 83 s on 16 vCPUs (Intel Xeon).", "r²SCAN+D4 relaxation, with its SCF unconverged (12 atoms, 320 k-points, spin-polarised, 2 steps): 2.0 min on 16 vCPUs (Intel Xeon).", "r²SCAN+D4 relaxation (12 atoms, 320 k-points, spin-polarised, 11 steps): 7.9 min on 16 vCPUs (AMD EPYC).", "r²SCAN+D4 single point, 17 runs (12 atoms, light settings): from 8 s (245 k-points) to 2.0 min (245 k-points, spin-polarised) on 4 vCPUs, summing to 13 min.", "r²SCAN+D4 single point, 15 runs (spin-polarised): from 9 s (12 atoms, 700 k-points) to 39 s (24 atoms, 120 k-points, light settings) on 16 vCPUs, summing to 5.4 min.", "r²SCAN+D4 relaxation, 4 runs (spin-polarised): from 34 s (12 atoms, 320 k-points, 9 steps) to 1.7 min (24 atoms, 128 k-points, 7 steps) on 16 vCPUs, summing to 3.9 min.", "r²SCAN+D4 single point with band energies (24 atoms, 240 k-points, bands at 137 k-points, spin-polarised): 73 s on 16 vCPUs (AMD EPYC).", "Together these used 6.8 vCPU-hours."]}}